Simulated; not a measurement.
{"formula": "Hf2MoRu", "space_group": "P4/mmm", "property": "orbital make-up of the electronic states", "method": {"name": "r²SCAN, with Löwdin's projections of the states", "program": "our DFT code", "known_error": "In our tests on 61 crystals, our DFT code and VASP agreed within 0.05 eV on a centre and 1 point on a share nine times in ten, but another choice of orbitals often changes a share by 10 to 60% of itself, and typically moves a centre by 0.1 eV, or by 0.3 for an early metal's d and 0.7 for a metal's p."}, "notes": ["Our DFT code projects the states on free atoms' orbitals, made orthogonal by Löwdin's method, and our own script averages over energy, so counts and shares are approximate.", "A shell's centre is the mean energy of the middle 80% of its filled states, over all its element's atoms, and its marks are the means around their 10% and 90% points. Its count includes its share of the bonds, so a formally empty shell has one too.", "Energies are from the Fermi level, and states are counted down to −12 eV, or −17 for Hf 5d and Mo 4d. A shell may have gaps between its marks, so its centre is a mean and needn't be a level. Weight in a distant band can pull a mark far out, and the centre too.", "Densities of states are of both spins, and are converged to about 5%, except beside narrow peaks and in dips. Those at the Fermi level are averaged over about 0.1 eV, so beside a steep edge they take in its tail.", "The rest of the states lies in shells that aren't named, such as most elements' outer s, or in no orbital, as between the atoms. Most metals' empty p shells aren't projected on, so their neighbours' counts and shares take in part of that weight.", "These states are calculated without spin–orbit coupling, which would split Hf 5d."], "structure": {"cell": {"a": 3.249, "c": 6.626}, "sites": [["Hf", "2g", 0, 0, 0.2557], ["Mo", "1c", 0.5, 0.5, 0], ["Ru", "1d", 0.5, 0.5, 0.5]], "relaxed_in": "r²SCAN", "starting_structure": "a calculated one from the Alexandria database"}, "values": {"filled_shells": {"Hf 5d": {"electrons_per_atom": 2.9, "centre_eV": -2.1, "lower_mark_eV": -3.9, "upper_mark_eV": -0.4}, "Mo 4d": {"electrons_per_atom": 5.4, "centre_eV": -1.55, "lower_mark_eV": -3.4, "upper_mark_eV": -0.3}, "Ru 4d": {"electrons_per_atom": 7.4, "centre_eV": -2.38, "lower_mark_eV": -3.9, "upper_mark_eV": -1.0}}, "states_at_the_fermi_level_per_eV_per_atom": 0.73, "mean_states_per_eV_per_atom_in_ranges_from_the_fermi_level": {"−1.5 to 0 eV": 1.23, "−0.3 to 0 eV": 0.9, "0 to 0.3 eV": 0.76, "0 to 1.5 eV": 0.47}, "shares_at_the_fermi_level_percent": {"Mo 4d": 40, "Hf 5d": 32, "Ru 4d": 13, "the rest": 16}, "states_at_the_fermi_level_per_eV_per_atom_of_its_element": {"Hf 5d": 0.46, "Mo 4d": 1.18, "Ru 4d": 0.37}}, "ground_state": {"method": "r²SCAN", "program": "our DFT code", "energy_above_hull_meV_per_atom": 86, "magnetic_order": "none"}, "notes_on_the_results": {"notes": ["Within 1.5 eV of the Fermi level the density of states, per eV and atom and averaged over about 0.1 eV, is highest (1.51) at −1.40 eV. Within 1.5 eV of the Fermi level it is lowest (0.19) at +0.90 eV."]}, "run_times": {"this_property": ["Our DFT code, r²SCAN single point with density of states (4 atoms, 726 k-points, 4,000-point k-mesh for the density of states): 17 s on 4 vCPUs (AMD EPYC)."]}}